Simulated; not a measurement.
{"fragment": "Mo(HI)NI", "formula": "MoHNI2", "face": "β-Mo₂N(001)", "about": "Part of a network of reactions for the thermal atomic layer deposition of Mo2N on itself. The slab was cut from the crystal at rev-vdW-DF2's lattice (a = 4.244, c = 7.987 Å), and is 10.3 Å thick, with its lowest 67% of atoms held and Mo and N outermost. In rev-vdW-DF2 it had the lowest surface energy of 12 endings with the film's own formula, of 8 low-index faces that aren't polar, each in its smallest cell. In rev-vdW-DF2's tests of this slab with Cl, CO and an adatom, a finer k-mesh than the energies' moved an energy of adsorption by up to 0.03 eV (1.3%), a wider cell (where the site was the same) by 0.01 eV (0.4%), and more held layers by 0.01 eV (0.6%), where the percentages are of those energies' mean size. In rev-vdW-DF2 3.5% of the bulk crystal's phonon modes are imaginary, down to 125i cm⁻¹, so it may distort, though this slab didn't. By that functional's static energies this ending would take up more N wherever the film is stable, so a lone fragment here binds to a face that would probably be partly covered. Vibrations are taken on a rigid slab, so by the reduced mass the stretch of a bond to one of its N, other than H's, can be a quarter or more too low. The film is taken to be this form of the crystal, though it may grow in another, or be amorphous.", "method": "Plane-wave PAW DFT. rev-vdW-DF2 made the structures and vibrations, from starts that learned potentials proposed, and r²SCAN+rVV10, optB88-vdW and RPBE are single points on those structures. optB88-vdW is close kin to rev-vdW-DF2, so their agreement shows little, and RPBE has no dispersion, so it binds large fragments too weakly. A star marks what is adsorbed. Each fragment is alone in its cell on a clean face, where a film that grows is crowded and rough. Energies are electronic, with no zero-point energy unless they say so. The slab is Mo72N36, with its lowest 72 atoms held, in a cell of 1.08 nm² by 27.5 Å, with a dipole correction. Its k-mesh is 2×2 shifted for structures and 3×3 shifted for energies, which are extrapolated from a Gaussian smearing of 0.2 eV. Each energy had a search for lower electronic states. rev-vdW-DF2's also tested for a magnet, and the other methods have spin only where it found one. Free molecules and solids were relaxed in rev-vdW-DF2 too, in cells and meshes of their own, and each method has one cutoff for them and the slab. Atoms count as bonded within 1.22 times the sum of their covalent radii plus 0.1 Å, and hollows of different stacking aren't told apart. Wavenumbers are with the slab held still, so by the reduced mass the stretch of a bond to one of its atoms is too low, by up to about half where that atom is much the lighter.", "search": "The learned potential PET-MAD relaxed 112 starts, which were made by docking it at random sites. It then tried 64 changes to the lowest. Another learned potential relaxed 144 more starts. DFT relaxed 7 of the proposed structures. Its state came from none of those searches' starts, but from a second search or a saddle's descent.", "known_errors": ["Against 9 binding energies of H, O and small molecules on Ru, Rh and Ir, derived from measurements, the mean absolute error was 0.33 eV (29% of the mean size) in rev-vdW-DF2, 0.49 (43%) in r²SCAN+rVV10, 0.33 (29%) in optB88-vdW and 0.29 (25%) in RPBE. In rev-vdW-DF2, all of them were too strong. RPBE's error is mostly that of NH₃ and two alkanes, which it binds too weakly or not at all. In rev-vdW-DF2, 7 differences between them of over 0.2 eV (0.61 on average) were 25% off, and 100% had the right sign. So rev-vdW-DF2 missed our pass mark (0.2 eV and 25%, with differences under 50% off and 85% right in sign). Trends between faces are barely tested. No measured case had a halogen, a precursor or a large ligand, or was on Mo or a compound.", "In all 26 whole reactions that were checked against tabulated enthalpies (of metal halides, carbonyls and RuO₄), all four methods put the way from the gaseous precursor to the film too far uphill, by a mean 1.6 to 1.9 eV a molecule (47% to 57% of the mean size). Their spread doesn't show this error, and how it's shared among the steps is unknown.", "A random 75 early fragments were searched again, about three times as hard and from another seed. In rev-vdW-DF2 that found a state over 0.1 eV lower (3% of a mean formation energy) in 6 of them, by at most 0.8 eV. The larger ones among them had had about 50 to 65 starts on PET-MAD, where later ones have 112."], "first_starts_that_became_something_else_on_PET-MAD": {"MoNI2* + H*": 62, "MoNI* + H* + I*": 15, "MoNI* + HI*": 9, "Mo(HI)N* + I*": 9, "others": 2}, "formation_energy_eV": {"reaction": "Mo(solid) + 2 HI(g) + NH3(g) → Mo(HI)NI* + 2 H2(g)", "rev-vdW-DF2": -1.59, "r²SCAN+rVV10": -1.71, "optB88-vdW": -1.83, "RPBE": -0.08, "range": "1.75 eV, 134% of their mean size (0.24 eV without RPBE)", "signs": "agree"}, "in_rev-vdW-DF2": {"bonded": "Mo to 2 Mo and 1 N; I to 1 Mo; N to 2 Mo", "bonds_to_the_slab_Å": {"Mo1–N(s)": [2.15], "Mo1–Mo(s)": [2.29, 2.59], "I4–Mo(s)": [2.89], "N5–Mo(s)": [2.0, 2.07]}, "own_bonds_Å": {"Mo1–I2": 2.85, "I2–H3": 1.67, "Mo1–I4": 2.91, "Mo1–N5": 2.01}, "bader_charge_e": -0.8, "bader_charges_e": {"Mo1": 0.85, "I2": 0.09, "H3": -0.07, "I4": -0.5, "N5": -1.17}, "work_function_eV": {"clean": 4.15, "with_it": 3.98}, "d_band_centre_of_the_bonded_atoms_when_clean_eV": -0.3, "largest_move_of_a_slab_atom_Å": 0.28, "wavenumbers_cm-1": "23 35 36 68 82 105 161 174 178 238 255 393 517 541 1926", "structure_Å": "Mo1 0.00 0.00 1.53; I2 -1.71 1.70 3.04; H3 -1.09 1.99 4.56; I4 -1.07 -2.45 2.68; N5 1.12 1.63 1.15; Mo(s) -1.24 0.25 -0.37; N(s) 0.59 -1.45 0.05; Mo(s) 1.90 0.28 -0.20; Mo(s) -1.12 -2.81 -0.19; Mo(s) 1.81 3.00 -0.14"}, "doubts": ["Some of these results are doubtful; see the notes after them."], "notes_on_the_results": {"doubts": ["In DFT 6 of its 7 starts didn't stay whole, and the lowest of those became Mo(HI)N* + I*, so this minimum may be a high and short-lived one, whose energy is no guide to how strongly the face binds it."]}, "run_times": ["a search for a fragment's poses with the learned potential PET-MAD (113 atoms): 683 s on 16 vCPUs (AMD EPYC).", "relaxations with a learned potential, and not DFT (113 atoms): 27 s on one shared H100.", "rev-vdW-DF2 relaxation of a slab, 8 runs (108 to 113 atoms): 56 to 630 s each on 16 vCPUs (AMD EPYC, Intel Xeon).", "rev-vdW-DF2 single point on a slab, with a search for lower electronic states, 3 runs (108 to 113 atoms): 31 to 1,487 s each on 16 vCPUs (AMD EPYC, Intel Xeon).", "r²SCAN+rVV10 single point on a slab, with a search for lower electronic states, 2 runs (108 to 113 atoms): 188 to 227 s each on 16 vCPUs (AMD EPYC).", "optB88-vdW single point on a slab, with a search for lower electronic states, 2 runs (108 to 113 atoms): 95 to 153 s each on 16 vCPUs (Intel Xeon).", "RPBE single point on a slab, with a search for lower electronic states, 2 runs (108 to 113 atoms): 63 to 122 s each on 16 vCPUs (AMD EPYC, Intel Xeon).", "rev-vdW-DF2 force constants of an adsorbate by finite differences in the DFT code (113 atoms): 1,020 s on 16 vCPUs (Intel Xeon)."]}